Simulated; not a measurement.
{"formula": "BaZnGaF7", "space_group": "P2_1/c", "property": "point defect", "of": {"defect": "Ba vacancy"}, "method": {"name": "r²SCAN supercell at one k-point, searched from several starting structures in PBEsol, corrected for its size, and set against HSE06's band edges", "program": "VASP 6.6.1, with our DFT code for the band edges and the permittivity, and pydefect 0.10.1 for the correction"}, "notes": ["Charges from +2 to −2 were calculated, in a supercell of 80 atoms whose images lie 10.1 Å apart. There, at one mean-value k-point, away from Γ, VASP relaxed 62 defect structures with PBEsol, and then, with r²SCAN, the best at each charge that the defect held. A relaxation stops, often at its first step in the second functional, once it is predicted to gain under 4 meV more in the first or 8 meV in the second, and that gain is counted. One that runs out of steps may have up to 50 meV left. The size correction (after Kumagai and Oba) uses a static permittivity of 8.1 to 10.3 by axis.", "The remaining notes are on the crystal's structure and ground state.", "The gap of a halide in r²SCAN is typically 25 to 35% too narrow, by our tests."], "caution": "Some of these results are doubtful; see the notes after them.", "values": {"stable_charges": null, "transition_levels": null, "formation_energy_with_fermi_level_at_valence_band_top_eV": null, "formation_energy_with_fermi_level_in_mid_gap_eV": null}, "structure": {"cell": {"a": 5.381, "b": 10.792, "c": 9.053, "beta": 94.91}, "sites": [["Ba", "4e", 0.2221, 0.1682, 0.0406], ["Zn", "4e", 0.1825, 0.5631, 0.1145], ["Ga", "4e", 0.31, 0.6204, 0.7388], ["F", "4e", 0.0152, 0.5209, 0.7254], ["F", "4e", 0.1106, 0.7329, 0.2096], ["F", "4e", 0.1509, 0.095, 0.5018], ["F", "4e", 0.2886, 0.5919, 0.5304], ["F", "4e", 0.3327, 0.6511, 0.9431], ["F", "4e", 0.4007, 0.2112, 0.7798], ["F", "4e", 0.4997, 0.5294, 0.2376]], "relaxed_in": "r²SCAN", "starting_structure": "a measured one from the Crystallography Open Database"}, "ground_state": {"method": "r²SCAN", "program": "our DFT code", "energy_above_hull_meV_per_atom": 0, "magnetic_order": "none"}, "notes_on_the_results": {"notes": ["The band edges are HSE06's, by our DFT code, 7.4 eV apart. Aligned by the mean electrostatic potential, HSE06's valence-band top lies 1.32 eV below r²SCAN's, and its conduction-band bottom 0.46 eV above r²SCAN's, whose gap is 5.62 eV with the supercell's settings. Unless it is said below, a deep level stays put while those edges move, so its depth changes by that edge's shift.", "The defect's levels aren't settled, since at a charge of 0 a run didn't finish or didn't settle.", "The study goes on without counting those runs of the defect, so none of the numbers below is settled. As the Fermi level rises through the gap, the defect's charge goes from 0 to −1, then −2. (0/−1) isn't settled: at a charge of 0, a state that holds its hole may be missing. (−1/−2) lies 2.56 eV above the valence-band top and 4.84 eV below the conduction-band bottom: its hole traps itself on a single F (one with 2 Zn neighbours). That comes from the closed shell's own orbital, counted from the band edge, which avoids the self-interaction that spreads such a carrier. This level moves with that edge, so HSE06's shift is no part of its depth. It isn't known whether the defect can turn positive.", "At a charge of −2, its 12 nearest F (at first 2.60 to 3.08 Å away) move about 0.1 Å outwards. At a charge of −1 the defect has the trapped hole. 97% of its orbital is on one F. The F's 2 bonds to Zn, of 1.93 to 1.96 Å, lengthen by between 0.45 and 0.52 Å. The angle between those two bonds closes from 101° to 87°.", "Formation energy, not settled: −0.73 eV with the Fermi level in mid-gap (3.87 eV or less at the valence-band top and −8.13 eV at the conduction-band bottom), under the conditions of growth that favour the defect most, with a chemical potential, counted from the element at 0 K, of −10.95 eV for Ba, in equilibrium with F₂ gas at 1000 K and 1 bar, solid ZnF₂ from the Materials Project and solid GaF₃ from the Materials Project. Under the conditions that favour it least, it costs 6.03 eV more. Where the energy is below zero, the defect would form until it had moved the Fermi level.", "At a charge of −1 the defect can capture an electron from the conduction-band bottom, which frees 4.84 eV. Its luminescence isn't settled, since its levels aren't, so these numbers are only for information. The atoms then move, by 4.6 amu^½ Å in mass-weighted distance, and give 2.39 eV to phonons, so the emission peaks at 2.46 eV. Of that relaxation, 0.60 eV is the correction for the cell's size, mostly for the ions' polarisation beyond it. The motion and its forces are only those within the cell. By the forces that set off that motion, the phonons' mean energy is 33 meV, and so the Huang–Rhys factor is 73. That makes the band 0.66 eV wide at half its height in the cold, and 0.88 eV at 300 K. The two states' parabolas cross 0.63 eV up, which is the classical barrier to capture without light. Any error in HSE06's gap passes into these energies.", "At a charge of +2 and 0 at least one starting structure didn't settle, or rearranged the whole cell, and is left out. At a charge of 0 or above, the vacancy's holes can bond the anions around it in many ways. So further starting structures brought those anions together, or moved one towards the empty site. The most promising new structures, if any, were also relaxed in r²SCAN, and count where it finds them clearly lower. A still lower one isn't ruled out.", "These further numbers aren't settled. By r²SCAN's own states, at 0, −1 and −2, without the trapped one, (0/−2) lies 1.20 eV above the valence-band top, and the metastable (0/−1) lies 1.87 eV above the valence-band top. A carrier in a wide orbital is counted from its band edge there, and moves with it from r²SCAN to HSE06. The energy of so spread a hole depends on the cell. At its one k-point, the perfect crystal's highest filled level lies 0.01 eV below the valence-band top."], "on_the_method": {"known_error": "This sort of defect wasn't checked systematically, but donors' levels deeper than 0.1 eV were 0.4 eV from measured ones on average, and anion vacancies' 0.6 eV; formation energies were 0.5 eV off for Schottky and Frenkel pairs, nearly all in halides, and a like calculation of neutral oxygen vacancies was 0.8 eV off."}}, "run_times": {"this_property": ["Our DFT code, r²SCAN single point (40 atoms, 24 k-points): 7 s on 16 vCPUs (AMD EPYC 9R45).", "Our DFT code, HSE06 single point with band energies (40 atoms, 12 k-points, bands at 1 k-point): 6.2 min on 16 vCPUs (Intel Xeon).", "Our DFT code, r²SCAN single point with band energies (40 atoms, 40 k-points, bands at 4 k-points): 14 s on 16 vCPUs (AMD EPYC).", "Our DFT code, r²SCAN DFPT Γ-point phonons, permittivity and Born charges with their ground state (40 atoms, 24 k-points, further k-points of its own for the field's response): 2.0 min on 16 vCPUs (AMD EPYC).", "pydefect, finite-size charge corrections, 30 runs: 2 to 3 s each on 4 vCPUs, summing to 64 s.", "Its runs, timed or not, include those on the perfect crystal, and any on an element, but not those behind its hull of competing phases."]}}